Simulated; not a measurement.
{"formula": "CaPtP2O7", "space_group": "Imma", "property": "refractive index and optical absorption", "method": {"name": "r²SCAN by independent particles, moved to HSE06's gap, without excitons, local fields, phonons or spin–orbit coupling", "program": "dft", "known_error": "In our tests on 54 crystals with direct gaps over 1.2 eV, it missed the refractive index measured below the gap by 3% on average, while Abbe numbers were about a quarter too high, and absorption near the edge was often only half the measured."}, "notes": ["The onsets share the error of HSE06's gap. We have no test on such crystals, and in our tests on nine compounds of Pd, Pt or Ir without moments, none an oxide, fluoride or chloride, HSE06 missed the measured gap by 0.3 eV on average, either way.", "Coordinates of k are in the reciprocal axes of the conventional cell."], "caution": "Some of these results are doubtful; see the notes after them.", "structure": {"cell": {"a": 5.938, "b": 12.95, "c": 7.252}, "sites": [["Ca", "4a", 0, 0, 0], ["Pt", "4c", 0.25, 0.25, 0.25], ["P", "8h", 0, 0.1392, 0.561], ["O", "4e", 0, 0.25, 0.6608], ["O", "8h", 0, 0.0574, 0.7037], ["O", "16j", 0.2178, 0.1361, 0.4434]], "relaxed_in": "r²SCAN", "starting_structure": "a guess, made by putting other elements into another crystal's structure, and relaxing or resizing it with learned potentials"}, "values": {"refractive_index_at_long_wavelengths": 1.85, "electronic_permittivity": 3.44, "refractive_index_at_589_nm": 1.9, "refractive_index_at_589_nm_by_polarisation": {"along a": 2.03, "along b": 1.82, "along c": 1.85}, "birefringence_at_long_wavelengths": 0.156, "birefringence_at_589_nm": 0.215, "abbe_number": null, "onset_of_direct_absorption_at_1_per_μm_eV": 4.17, "onset_above_band_gap_eV": 2.17, "onset_of_direct_absorption_at_10_per_μm_eV": 4.23, "direct_absorption_at_589_nm_per_μm": 0.072, "efficiency_of_an_ideal_solar_cell_0.5_μm_thick_by_direct_absorption_percent": 0.7}, "ground_state": {"method": "r²SCAN", "program": "dft", "energy_above_hull_meV_per_atom": 9, "magnetic_order": "none"}, "notes_on_the_results": {"notes": ["Every transition is moved up by 1.27 eV, which makes the least direct gap 2.02 eV, as in HSE06. That is also its band gap, to within 0.02 eV.", "The transition across r²SCAN's least direct gap, at the zone-boundary point k = (0, 0.5, 0.5), is forbidden or nearly so: its Kane energy 2|p|²/m is under 0.01 eV. The first transition at that point whose mean Kane energy is 1 eV or more lies 2.33 eV higher.", "Direct absorption that is under 1 per μm, but can still matter in a thick piece, begins at the least direct gap of 2.02 eV.", "Some polarisation reaches 1 per μm at 4.16 eV, and at 5.93 eV all of them do, a spread of 1.77 eV. By axis, it is first reached at 4.16 eV along a, 5.82 eV along b and 5.93 eV along c.", "Up to 9 eV, the mean ε₂, smoothed by 0.1 eV, has peaks of 4.0 at 4.4 eV, 3.4 at 6.4 eV and 2.0 at 8.3 eV.", "Light of 589 nm lies above the direct gap, so the index there is the real part of a complex one, which we haven't tested and which can change fast with the wavelength. The mean index rises by 0.0356 from 656 to 486 nm, for an Abbe number of 25.3, which doesn't count, since the crystal absorbs at or near those wavelengths.", "Sunlight (AM1.5G) offers 14.4 mA/cm² above the band gap of 2.01 eV, of which a film 500 nm thick on a mirror, with no reflection at its front, absorbs 0.4. With only the radiative loss of a perfect absorber with that gap, a film's efficiency would be 0.7%. That is as uncertain as the absorption near the edge.", "The shift exceeds the gap that it corrects, so the strength of the absorption near the edge is uncertain. If p, d or f levels of Pt form a band edge, spin–orbit coupling mixes them, which can brighten a weak or forbidden transition, though not one that parity forbids, and can shrink the spread between polarisations.", "The remaining notes are on the crystal's structure and ground state.", "The crystal's relaxation began in space group Pnma with 44 atoms in the primitive cell, and ended within 0.03 Å of the higher symmetry of space group Imma.", "In our tests on compounds of Rh, Ir, Pd, Pt or Au with oxygen or a halogen, so narrow a gap in r²SCAN was typically 45 to 65% narrower than HSE06's, which may itself be too wide."]}, "run_times": {"this_property": ["HSE06 single point with band energies (22 atoms, 75 k-points, bands at 5 k-points): 63 s on 16 vCPUs (AMD EPYC).", "r²SCAN single point with independent-particle optics (22 atoms, 135 k-points, 162 bands, k·p interpolation between the k-points): 2.2 min on 4 vCPUs (AMD EPYC).", "r²SCAN single point with independent-particle optics (22 atoms, 135 k-points, 1 k-point for the optics, 48 empty bands): 30 s on 4 vCPUs (AMD EPYC).", "Together these used 27 vCPU-minutes."]}}